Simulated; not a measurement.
{"title": "P(SiH₃)₃(g) → P(SiH₃)₂* + SiH₃*, at two neighbouring rebonded atoms at a step's foot (bare Si and bare Si) on otherwise H-covered Si(001)-2×1 with rebonded SB steps", "sort": "dissociative adsorption", "process": "epitaxy on Si from the vapour, or its doping, pretreatment or contamination", "equation": "P(SiH₃)₃(g) → P(SiH₃)₂* + SiH₃*", "surface": "H-covered Si(001)-2×1 with rebonded SB steps: a strip of the top layer, three dimers long, that repeats every eight surface spacings. The steps cross its dimer rows, and the lower terrace's first atoms are bonded to their edges. Each dangling bond bears H, except at the reacting site. The site is two neighbouring rebonded atoms at a step's foot (Si and Si), which are bare. What it costs to uncover a site isn't counted. In the equation, * marks a group on the surface.", "molecules": ["trisilylphosphine"], "series": [{"series": "dissociative adsorption, as the face changes (reaction: P(SiH₃)₃(g) → P(SiH₃)₂* + SiH₃*; crystal: Si; cover of the other sites: H)", "what_changes": "the face", "here": "(001)-2×1 with rebonded SB steps, at two neighbouring rebonded atoms at a step's foot (bare Si and bare Si)"}, {"series": "dissociative adsorption, as the reaction changes (crystal: Si; face: (001)-2×1 with rebonded SB steps; cover of the other sites: H; at two neighbouring rebonded atoms at a step's foot (bare Si and bare Si))", "what_changes": "the reaction", "here": "P(SiH₃)₃(g) → P(SiH₃)₂* + SiH₃*"}], "method": {"slab": "The slab has 7 atomic layers, and was built at the bulk's r²SCAN+rVV10 lattice constants. Its lowest two layers are held, as is the underside's ending of H. The top's reconstruction and cover were chosen, and weren't tested against others. For this record DFT relaxed all but the 128 held atoms of the slab's 294 (Si₂₀₄H₉₀), in a periodic cell of 15.37 by 30.75 Å at 90° (4.73 nm²) that is 27.5 Å high.", "dft": "Plane-wave PAW DFT in our DFT code, with a cutoff of 510 eV (around which the plane waves fade out), the single k-point (0.25, 0.25), Gaussian smearing of 0.02 eV and a dipole correction. Each gas is one molecule in a box, at the same cutoff. Structures were converged on r²SCAN+rVV10's own forces, to 0.03 eV/Å unless a doubt says otherwise, by our optimiser, in which a learned potential only chooses the next point. Each energy is then a single point with a search for lower electronic states, magnetic ones included. The values in HSE06-D3(BJ), rev-vdW-DF2 and RPBE are such single points on r²SCAN+rVV10's structures, and not those methods' own minima or saddles. RPBE has no dispersion term, so can put a state that dispersion binds, as it does a large adsorbed molecule, far too high.", "search": "Paths were searched with the potential PET-MAD (PET-MAD-S 1.6, learned from r²SCAN without spin), with D3(BJ) added. From 2 choices of reacting atoms it relaxed 108 poses with the bonds half made, tried to climb from 17 of them to saddles, and drove the bonds from 10 other starts, and found 15 paths, repeats included. 3 of the lowest paths were then tried in DFT. The record gives one that runs downhill from the gas if there is one, and otherwise the lowest, preferring those without side reactions. Each saddle has a negative curvature in DFT, and was followed down on both sides. A lower path, or another reaction altogether, may exist. Any barrier between the gas and the path's start wasn't searched for in DFT.", "zero_point_terms": "They are harmonic, from the vibrations of 20 atoms at and around the reacting bonds, with all the others held. Each is for r²SCAN+rVV10's own states, and needn't suit a method whose value is between others."}, "known_errors": ["This sort of step missed our check against measurements. Against 3 measured activation energies of hydrides' and HCl's sticking on Si(001) and Ge(001), with zero-point terms added and the lowest of our mechanisms for each, r²SCAN+rVV10 was off by 0.33 eV on average (98% of their mean size), and too low in each. On the same structures the error was 0.26 eV (77%) in HSE06-D3(BJ), 0.21 eV (62%) in rev-vdW-DF2, 0.19 eV (57%) in RPBE. An apparent activation energy of sticking is only a rough measure of the saddle's energy from the gas.", "In 94 random steps of this kind, a second search with two to four times the tries found a path more than 0.1 eV lower, or one with no barrier, in 6, where barriers averaged 1.0 eV. Six slower ones hadn't ended, and neither search can find a mechanism that wasn't among its routes.", "On our structures, mostly of non-metals, VASP's single points repeated 133 of r²SCAN+rVV10's barriers to 0.008 eV on average (1% of their mean size), and 159 reaction energies to 0.012 eV (1%). A finer k-mesh moved such values by under 0.01 eV on average (under 1%), and by 0.17 eV at most.", "Energies are electronic ones, extrapolated to no smearing, with no zero-point, thermal or entropy terms and no spin–orbit coupling. They hold for this slab and coverage, and the slab's size wasn't varied for this case."], "reacting_bonds": {"site_and_mechanism": "P(SiH₃)₂ goes to a surface Si atom and SiH₃ to the other", "bonds_to_form": ["P295–Si24", "Si296–Si23"], "bonds_to_break": ["P295–Si296"]}, "outcome": "One saddle was found on the path.", "values": [{"quantity": "barrier", "definition": "The energy of the saddle less that of the path's start.", "eV": {"r²SCAN+rVV10": 0.09, "HSE06-D3(BJ)": 0.08, "rev-vdW-DF2": 0.11, "RPBE": 0.1}, "agreement": "The slab's 3 methods with dispersion span 0.03 eV.", "zero_point_term_to_add_eV": {"r²SCAN+rVV10": -0.03}}, {"quantity": "saddle's energy from the gas", "definition": "The energy of the saddle less that of the reactants apart. It's negative where the saddle lies below the gas's level.", "eV": {"r²SCAN+rVV10": -1.43, "HSE06-D3(BJ)": -1.89, "rev-vdW-DF2": -1.58, "RPBE": -0.36}, "agreement": "The slab's 3 methods with dispersion agree on the sign, and span 0.46 eV, or 32% of r²SCAN+rVV10's value. RPBE, without dispersion, has the same sign as r²SCAN+rVV10.", "zero_point_term_to_add_eV": {"r²SCAN+rVV10": 0.02}}, {"quantity": "reverse barrier", "definition": "The energy of the saddle less that of the path's end.", "eV": {"r²SCAN+rVV10": 1.44, "HSE06-D3(BJ)": 1.37, "rev-vdW-DF2": 1.35, "RPBE": 1.46}, "agreement": "The slab's 3 methods with dispersion span 0.09 eV, or 6% of r²SCAN+rVV10's value.", "zero_point_term_to_add_eV": {"r²SCAN+rVV10": -0.02}}, {"quantity": "adsorption energy", "definition": "The energy of the path's start less that of the reactants apart. It's negative where the gas binds. In that state Si24–P295 formed already, though none of the step's bonds has parted. Only places near the reacting sites were searched.", "eV": {"r²SCAN+rVV10": -1.52, "HSE06-D3(BJ)": -1.98, "rev-vdW-DF2": -1.7, "RPBE": -0.46}, "agreement": "The slab's 3 methods with dispersion agree on the sign, and span 0.46 eV, or 30% of r²SCAN+rVV10's value. RPBE, without dispersion, has the same sign as r²SCAN+rVV10.", "zero_point_term_to_add_eV": {"r²SCAN+rVV10": 0.04}}, {"quantity": "reaction energy", "definition": "The energy of the path's end less that of the reactants apart. It's negative where the step releases energy. The product is the minimum in which this path ends, and may not be the lowest.", "eV": {"r²SCAN+rVV10": -2.87, "HSE06-D3(BJ)": -3.27, "rev-vdW-DF2": -2.93, "RPBE": -1.82}, "agreement": "The slab's 3 methods with dispersion agree on the sign, and span 0.40 eV, or 14% of r²SCAN+rVV10's value. RPBE, without dispersion, has the same sign as r²SCAN+rVV10.", "zero_point_term_to_add_eV": {"r²SCAN+rVV10": 0.04}}], "rate_constants": {"about": "log₁₀ of rates in s⁻¹ over one saddle at one site, by harmonic transition-state theory. Each takes its method's energies, and r²SCAN+rVV10's quantum vibrations of the atoms that the zero-point terms cover, with those under 50 cm⁻¹ raised to that. The spread is that of the methods with dispersion. It isn't the whole error, since tunnelling, other paths, anharmonic motion and the other atoms' entropy are left out. None is given where a barrier is too low for the theory, or from a molecule that the method binds by under 3kT. They haven't been checked against measurements, and aren't rates of growth or etching.", "tables": [{"of": "From the path's start over the saddle. The molecule can desorb instead, so this doesn't rank gases by how readily they react.", "rates": [{"celsius": 400, "log10_per_second": {"r²SCAN+rVV10": 12.0, "HSE06-D3(BJ)": 12.0, "rev-vdW-DF2": 11.8, "RPBE": 11.9}, "spread_in_decades": 0.2}, {"celsius": 600, "log10_per_second": {"r²SCAN+rVV10": 12.1, "HSE06-D3(BJ)": 12.1, "rev-vdW-DF2": 11.9, "RPBE": 12.0}, "spread_in_decades": 0.2}, {"celsius": 800, "log10_per_second": {"r²SCAN+rVV10": 12.2, "HSE06-D3(BJ)": 12.2, "rev-vdW-DF2": 12.0, "RPBE": 12.1}, "spread_in_decades": 0.2}, {"celsius": 1000, "log10_per_second": {"r²SCAN+rVV10": 12.2, "HSE06-D3(BJ)": 12.2, "rev-vdW-DF2": 12.1, "RPBE": 12.2}, "spread_in_decades": 0.1}]}, {"of": "Backwards from the path's end over the saddle.", "rates": [{"celsius": 400, "log10_per_second": {"r²SCAN+rVV10": 1.7, "HSE06-D3(BJ)": 2.1, "rev-vdW-DF2": 2.4, "RPBE": 1.5}, "spread_in_decades": 0.7}, {"celsius": 600, "log10_per_second": {"r²SCAN+rVV10": 4.1, "HSE06-D3(BJ)": 4.5, "rev-vdW-DF2": 4.6, "RPBE": 4.0}, "spread_in_decades": 0.5}, {"celsius": 800, "log10_per_second": {"r²SCAN+rVV10": 5.7, "HSE06-D3(BJ)": 6.0, "rev-vdW-DF2": 6.1, "RPBE": 5.5}, "spread_in_decades": 0.4}, {"celsius": 1000, "log10_per_second": {"r²SCAN+rVV10": 6.7, "HSE06-D3(BJ)": 7.0, "rev-vdW-DF2": 7.1, "RPBE": 6.6}, "spread_in_decades": 0.4}]}]}, "notes": ["In the potential, 3 of the 15 paths that were found reached the product with no saddle.", "HSE06-D3(BJ)'s values are less sure, since the program warned of the saddle (dispersion reference change)."], "states": {"about": "All of these are r²SCAN+rVV10's, unless a key names another method. An atom's number is its place in the cell, and a bonded neighbour is any atom within about 1.3 times the sum of the covalent radii, which at a saddle can be a mere contact. Energies count from the surface before the step, with any arriving gas far away. An imaginary wavenumber is from DFT's curvature along a direction that the optimiser's model gave, so its size is a lower limit. Bader's charges are left out where their basins were doubtful, and on a slab with covalent bonds between like atoms, where their signs can mislead. Löwdin's are on another scale, and are too positive by the electrons that their orbitals miss, as their mean shows. Atoms' moments are Hirshfeld's. A slab's gap and edges are those of the whole thin slab at its k-points, surface states and underside included, so they aren't the material's own. Those points omit Γ, so they can overstate even the slab's gap, and serve only to compare states. Where a molecule has no bound empty level, its LUMO is a state of its box. The dipole is the whole cell's, and is positive where its positive end is on top.", "in_order": [{"state": "the surface before the step", "is": "a minimum", "bonded_neighbours_Å": {"Si23": "Si55 2.37, Si54 2.38, Si27 2.50", "Si24": "Si55 2.37, Si56 2.38, Si28 2.50"}, "loewdin_charges_e": {"Si23": 0.04, "Si24": 0.04, "mean of all atoms": 0.04}, "moments_muB": {"cell": 0.0, "Si24": 0.59, "Si23": -0.59}, "gap_eV": {"r²SCAN+rVV10": 1.2, "HSE06-D3(BJ)": 1.56}, "band_edges_from_the_vacuum_eV": {"r²SCAN+rVV10": {"highest_filled": -5.09, "lowest_empty": -3.89}, "HSE06-D3(BJ)": {"highest_filled": -5.27, "lowest_empty": -3.71}}, "dipole_e_Å": 0.45}, {"state": "the arriving gas", "is": "a molecule of Si₃PH₉", "lengths_Å": {"P295–Si296": 2.25}, "bonded_neighbours_Å": {"P295": "Si296 2.25, Si304 2.25, Si300 2.25", "Si296": "H299 1.48, H297 1.48, H298 1.49, P295 2.25"}, "loewdin_charges_e": {"P295": -0.25, "Si296": 0.53, "mean of all atoms": 0.05}, "homo_lumo_gap_eV": {"r²SCAN+rVV10": 5.89, "HSE06-D3(BJ)": 6.32}}, {"state": "the path's start", "is": "a minimum", "energy_eV": -1.52, "lengths_Å": {"P295–Si24": 2.33, "Si296–Si23": 3.61, "P295–Si296": 2.27}, "bonded_neighbours_Å": {"Si23": "Si55 2.42, Si54 2.45, Si27 2.57", "Si24": "P295 2.33, Si55 2.38, Si56 2.41, Si28 2.51", "P295": "Si304 2.26, Si300 2.26, Si296 2.27, Si24 2.33", "Si296": "H299 1.47, H297 1.48, H298 1.49, P295 2.27"}, "loewdin_charges_e": {"Si23": -0.25, "Si24": 0.12, "P295": -0.03, "Si296": 0.54, "mean of all atoms": 0.04}, "gap_eV": {"r²SCAN+rVV10": 1.03, "HSE06-D3(BJ)": 1.42}, "dipole_e_Å": 1.08}, {"state": "the saddle", "is": "a saddle", "energy_eV": -1.43, "lengths_Å": {"P295–Si24": 2.3, "Si296–Si23": 2.82, "P295–Si296": 2.35}, "angles_deg": {"Si296–P295–Si24": 116, "P295–Si296–Si23": 86}, "imaginary_wavenumber_per_cm": 51, "bonded_neighbours_Å": {"Si23": "Si55 2.40, Si54 2.45, Si27 2.55, Si296 2.82", "Si24": "P295 2.30, Si55 2.38, Si56 2.41, Si28 2.51", "P295": "Si300 2.25, Si304 2.26, Si24 2.30, Si296 2.35", "Si296": "H299 1.48, H297 1.49, H298 1.51, P295 2.35, Si23 2.82"}, "loewdin_charges_e": {"Si23": -0.16, "Si24": 0.11, "P295": -0.04, "Si296": 0.48, "mean of all atoms": 0.04}, "gap_eV": {"r²SCAN+rVV10": 1.07, "HSE06-D3(BJ)": 1.47}, "dipole_e_Å": 0.89}, {"state": "the path's end", "is": "a minimum", "energy_eV": -2.87, "lengths_Å": {"P295–Si24": 2.27, "Si296–Si23": 2.35, "P295–Si296": 3.73}, "bonded_neighbours_Å": {"Si23": "Si296 2.35, Si55 2.39, Si54 2.41, Si27 2.51", "Si24": "P295 2.27, Si55 2.39, Si56 2.40, Si28 2.53", "P295": "Si300 2.24, Si304 2.25, Si24 2.27", "Si296": "H299 1.48, H298 1.49, H297 1.49, Si23 2.35"}, "loewdin_charges_e": {"Si23": 0.03, "Si24": 0.16, "P295": -0.24, "Si296": 0.41, "mean of all atoms": 0.04}, "gap_eV": {"r²SCAN+rVV10": 1.42, "HSE06-D3(BJ)": 1.85}, "dipole_e_Å": 0.48}]}, "structures": {"about": "Positions in Å of the reacting groups and the atoms that hold them, with the vacuum along +z. The slab is periodic in its plane, so two bonded atoms may be printed a cell apart. The minima and saddles are r²SCAN+rVV10's.", "the path's start": "Si23 7.75 10.54 14.04; Si24 11.43 10.66 13.59; Si27 7.75 13.07 13.59; Si28 11.46 13.17 13.54; Si54 5.86 9.89 12.62; Si55 9.47 9.87 12.48; Si56 13.46 9.85 12.59; P295 10.97 9.97 15.76; Si296 9.64 8.13 15.95; H297 9.33 7.66 14.59; H298 10.49 7.14 16.65; H299 8.46 8.47 16.78; Si300 9.96 11.61 16.95; H301 11.03 12.21 17.79; H302 9.42 12.62 16.02; H303 8.92 10.97 17.78; Si304 12.85 9.46 16.91; H305 13.68 10.68 16.98; H306 12.44 9.02 18.26; H307 13.52 8.36 16.18", "the saddle": "Si23 7.81 10.56 13.96; Si24 11.42 10.65 13.58; Si27 7.76 13.09 13.59; Si28 11.45 13.16 13.54; Si54 5.86 9.88 12.63; Si55 9.50 9.88 12.40; Si56 13.46 9.85 12.58; P295 10.83 9.78 15.63; Si296 8.81 8.60 15.72; H297 8.31 7.89 14.50; H298 9.49 7.44 16.42; H299 7.89 9.09 16.78; Si300 10.63 11.49 17.07; H301 11.92 12.22 17.06; H302 9.52 12.34 16.58; H303 10.34 10.95 18.42; Si304 12.55 8.53 16.42; H305 13.55 9.47 16.99; H306 12.04 7.61 17.46; H307 13.12 7.79 15.27", "the path's end": "Si23 7.72 10.63 13.77; Si24 11.52 10.60 13.75; Si27 7.75 13.13 13.57; Si28 11.47 13.13 13.58; Si54 5.78 9.88 12.56; Si55 9.61 9.85 12.52; Si56 13.47 9.88 12.55; P295 11.29 9.79 15.86; Si296 7.56 9.89 16.00; H297 6.13 9.99 16.39; H298 7.98 8.48 16.13; H299 8.35 10.75 16.92; Si300 12.23 11.49 16.97; H301 13.44 12.04 16.30; H302 11.22 12.57 17.09; H303 12.60 11.02 18.33; Si304 12.97 8.31 16.09; H305 14.14 8.90 16.78; H306 12.48 7.18 16.90; H307 13.40 7.80 14.75"}, "run_times": ["relaxations with the learned potential PET-MAD and D3(BJ) (294 atoms): 71 s on 8 vCPUs (AMD EPYC).", "r²SCAN+rVV10 relaxation in our DFT code, with the learned potential PET-MAD choosing the steps, 4 runs (294 atoms): 147 to 1,146 s each on 16 vCPUs (AMD EPYC, Intel Xeon).", "a run of our DFT code that needed more memory, 5 runs (294 to 307 atoms): 276 to 494 s each on 16 vCPUs (AMD EPYC, Intel Xeon).", "r²SCAN+rVV10 single point in our DFT code, with a search for lower electronic states, 11 runs (294 to 307 atoms): 301 to 1,275 s each on 32 vCPUs (AMD EPYC, AMD EPYC 9755, Intel Xeon).", "search for the step's paths with the learned potential PET-MAD and D3(BJ) (307 atoms): 4,546 s on 16 vCPUs (Intel Xeon).", "r²SCAN+rVV10 relaxation in our DFT code, with the learned potential PET-MAD choosing the steps, 4 runs (294 to 307 atoms): 526 to 1,394 s each on 32 vCPUs (AMD EPYC, Intel Xeon).", "r²SCAN+rVV10 relaxation of a molecule in our DFT code, with the learned potential PET-MAD choosing the steps (13 atoms): 33 s on 8 vCPUs (AMD EPYC).", "r²SCAN+rVV10 single point of a molecule in our DFT code, with a search for lower electronic states (13 atoms): 25 s on 8 vCPUs (AMD EPYC).", "r²SCAN+rVV10 search for saddles and their ends in our DFT code, with the learned potential PET-MAD choosing the steps (307 atoms): 13,093 s on 32 vCPUs (Intel Xeon).", "rev-vdW-DF2 single point of a molecule in our DFT code, with a search for lower electronic states (13 atoms): 19 s on 8 vCPUs (AMD EPYC).", "RPBE single point of a molecule in our DFT code, with a search for lower electronic states (13 atoms): 13 s on 8 vCPUs (AMD EPYC).", "HSE06-D3(BJ) single point of a molecule in our DFT code, with a search for lower electronic states (13 atoms): 27 s on 8 vCPUs (AMD EPYC).", "rev-vdW-DF2 single point in our DFT code, with a search for lower electronic states (294 atoms): 309 s on 32 vCPUs (AMD EPYC).", "RPBE single point in our DFT code, with a search for lower electronic states (294 atoms): 213 s on 32 vCPUs (AMD EPYC).", "HSE06-D3(BJ) single point in our DFT code, with a search for lower electronic states (294 atoms): 51 s on one H200.", "rev-vdW-DF2 single points on 3 structures in our DFT code, with a search for lower electronic states (307 atoms): 1,430 s on 32 vCPUs (Intel Xeon).", "RPBE single points on 3 structures in our DFT code, with a search for lower electronic states (307 atoms): 2,389 s on 16 vCPUs (Intel Xeon).", "HSE06-D3(BJ) single points on 3 structures in our DFT code, with a search for lower electronic states (307 atoms): 5,819 s on 32 vCPUs (Intel Xeon).", "r²SCAN+rVV10 force constants by finite differences in our DFT code, 3 runs (307 atoms): 4,603 to 21,806 s each on 16 vCPUs (AMD EPYC, Intel Xeon).", "r²SCAN+rVV10 force constants by finite differences in our DFT code (13 atoms): 356 s on 8 vCPUs (AMD EPYC).", "r²SCAN+rVV10 force constants by finite differences in our DFT code (294 atoms): 4,057 s on 32 vCPUs (AMD EPYC)."]}